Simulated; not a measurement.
{"molecule": "Rh(SiH3)", "what": "The cross section and rate for the ionisation of (silyl)rhodium by electrons, with its polarisability, in the gas", "formula": "H3RhSi", "ligands": {"SiH3": "silyl"}, "about": "Each species is calculated as one molecule in vacuum, in its lowest form found. Molecules are chosen to fill series, and some have never been made.", "series": ["The ions of M(SiH3), in the gas", "The ions of RhX, in the gas", "The ions of Rh(SiH3)(CO)ₙ, in the gas"], "method": {"structure": "The lowest form found of the neutral, a triplet, from starts that the learned potential OrbMol-v2 proposed. It was relaxed in ωB97X-D3(BJ), in PySCF.", "cross_section": "The binary-encounter-Bethe (BEB) model of Kim and Rudd (Phys. Rev. A 50, 3954), a formula with no fitted constant, on the binding and kinetic energies of Hartree–Fock orbitals from PySCF 2.15.1. Those are in def2-TZVP. The level with the largest share (93%) of the orbital that ωB97X-D3(BJ)'s ion lacks is moved to ωB97M-V's vertical ionisation energy, as is any that lies above that, and the others keep Hartree–Fock's energies, which are often too deep. The rates depend strongly on those levels, so they're rougher than the peak. It's the total over all the ions that a collision gives, but leaves out excitation followed by autoionisation. Orbitals of like energies are listed together. Atoms beyond Ne have that basis uncontracted, and SBKJC core potentials, after Huo and Kim (Chem. Phys. Lett. 319, 576). Ionisation from those cores is left out.", "on_G₀W₀'s_levels": "The same sum, on ωB97X-D3(BJ)'s orbitals in that basis, with their binding energies from PySCF's G₀W₀ (density-fitted, by analytic continuation), and with no level moved. Each estimates a band of the photoelectron spectrum, without spin–orbit coupling, though beyond about 20 eV a real band often breaks up into satellites. Levels that DFT puts deeper than 40 eV only keep DFT's energies, and are marked so. A level's make-up is Löwdin's, in the free atoms' orbitals. Each spin has levels of its own, which only roughly stand for the ion's multiplets.", "dipole_and_polarisability": "ωB97M-V without its VV10 term, in PySCF, with all electrons in x2c-TZVPPall and diffuse functions. The polarisability is the electronic part alone, from the dipole in small static fields."}, "checks_against_measurements": ["On 1 measured peak cross section of a transition metal's compound, BEB on Hartree–Fock's levels is off by 0.30 Å² (2.0%), but that is too few to judge. BEB on G₀W₀'s levels is off by 9.7%.", "The rates, and the cross sections away from the peak, aren't checked.", "On 23 measured first photoelectron bands of transition metals' compounds (mostly closed shells), G₀W₀ is off by a mean of 0.25 eV (2.6%) and at most 0.7 eV, which passes the limit of 5% that was set beforehand. Their deeper levels aren't checked.", "On 16 measured polarisabilities (of hydrides, halides, three metallocenes and OsO4), ωB97M-V is off by a mean of 0.31 Å³ (3.6%), which passes the limit of 6% that was set beforehand, as do its trends. It had no case like this one, so this counts as unchecked."], "doubts": ["Some of these results are doubtful; see the notes after them."], "vertical_ionisation_energy_eV": {"ωB97M-V": 8.12, "PBE0-D3(BJ)": 8.36, "r²SCAN-D4": 8.47, "B2GP-PLYP-D3(BJ)": 8.41, "CCSD(T)": 8.36}, "Hartree–Fock_orbitals_[binding_eV,kinetic_eV,electrons]": [[7.8, 15.1, 1, "moved to the ionisation energy"], [9.6, 22.8, 1], [10.8, 62.7, 2], [11.0, 74.8, 1], [11.5, 40.6, 2], [12.3, 74.5, 1], [12.4, 23.6, 2], [12.8, 47.9, 2], [13.2, 67.4, 1], [13.4, 75.3, 1], [18.3, 10.5, 1], [18.5, 9.4, 1], [61.8, 65.1, 3], [65.8, 64.7, 3], [99.6, 43.2, 1], [102.8, 43.0, 1]], "BEB_cross_section_Å²": {"10 eV": 0.351, "12 eV": 0.994, "15 eV": 2.64, "20 eV": 5.1, "30 eV": 8.14, "50 eV": 10.1, "70 eV": 10.3, "100 eV": 9.84, "200 eV": 7.71, "500 eV": 4.52, "1000 eV": 2.74}, "its_peak": {"eV": 65, "Å²": 10.3}, "BEB_rate_coefficient_for_Maxwellian_electrons_m³_per_s": {"kT = 2 eV": {"value": 5.5e-16, "with_the_methods'_highest_and_lowest_ionisation_energies": [4.9e-16, 5.5e-16]}, "kT = 3 eV": {"value": 3.6e-15, "with_the_methods'_highest_and_lowest_ionisation_energies": [3.3e-15, 3.6e-15]}, "kT = 5 eV": {"value": 2e-14, "with_the_methods'_highest_and_lowest_ionisation_energies": [1.9e-14, 2e-14]}, "kT = 10 eV": {"value": 8.6e-14, "with_the_methods'_highest_and_lowest_ionisation_energies": [8.4e-14, 8.6e-14]}}, "on_G₀W₀'s_levels": {"G₀W₀_levels_[binding_eV,kinetic_eV,electrons,make-up]": [[8.2, 21.5, 1, "40% Si 3p, 37% Rh 5s"], [8.9, 68.8, 3, "93% Rh 4d"], [9.6, 34.1, 1, "40% Si 3p, 38% Rh 4d"], [9.7, 65.1, 2, "85% Rh 4d"], [10.0, 72.9, 1, "100% Rh 4d"], [10.7, 74.2, 1, "99% Rh 4d"], [10.8, 59.1, 1, "79% Rh 4d"], [11.8, 17.7, 2, "52% H 1s, 37% Si 3p"], [11.9, 20.9, 2, "47% H 1s, 36% Si 3p"], [16.9, 9.7, 2, "51% Si 3s, 41% H 1s"], [55.2, 65.3, 3, "100% Rh 4p", "DFT's"], [56.7, 65.2, 3, "100% Rh 4p", "DFT's"], [89.2, 43.8, 2, "99% Rh 4s", "DFT's"]], "BEB_cross_section_Å²": {"10 eV": 0.456, "12 eV": 1.55, "15 eV": 3.73, "20 eV": 6.65, "30 eV": 10.0, "50 eV": 12.1, "70 eV": 12.3, "100 eV": 11.6, "200 eV": 9.01, "500 eV": 5.24, "1000 eV": 3.17}, "its_peak": {"eV": 63, "Å²": 12.3}, "BEB_rate_coefficient_for_Maxwellian_electrons_m³_per_s": {"kT = 2 eV": 7.7e-16, "kT = 3 eV": 5e-15, "kT = 5 eV": 2.6e-14, "kT = 10 eV": 1.1e-13}, "agreement": "Its first level, at 8.22 eV, is 1% above ωB97M-V's vertical ionisation energy. Its peak is 19% above that on Hartree–Fock's levels, and its rate at kT = 3 eV is 38% above theirs."}, "in_ωB97M-V": {"dipole_moment_D": 3.45, "mean_polarisability_Å³": 10.7}, "atoms_in_ωB97X-D3(BJ)_Å": "Rh 0.000 0.000 0.000; Si 0.932 -0.709 1.991; H 1.358 0.432 2.857; H -0.008 -1.527 2.814; H 2.149 -1.552 1.787", "notes_on_the_results": {"doubts": ["In the reference determinant of CCSD(T), Rh(SiH3)⁺ at the neutral's structure is a mixture of spins (⟨S²⟩ is 1.04, against 0.75 for a pure doublet), which makes CCSD(T) and B2GP-PLYP-D3(BJ) less sure."]}, "run_times": ["ωB97X-D3(BJ) relaxations of a neutral species, with its vibrations, and its single points in four functionals and with spin–orbit coupling, and its ions at that structure, its Hartree–Fock orbitals and its dipole in small fields, in PySCF (5 atoms): 422 s on 4 vCPUs (AMD EPYC).", "ωB97X-D3(BJ) single points of a neutral and its cation, with the neutral's Hartree–Fock orbitals and G0W0 levels, in PySCF (5 atoms): 17 s on 4 vCPUs (AMD EPYC)."]}